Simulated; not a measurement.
{"formula": "TiVMo", "space_group": "P3m1", "property": "magnetic moments under pressure", "method": {"name": "r²SCAN, from cells of slightly less and more volume with the shape and atoms relaxed, at 0 K", "program": "dft", "known_error": "In our tests of r²SCAN on three strongly magnetic metals, the net moment's fall with pressure was within 12% of the measured one in two of them, but three times too small in YFe₂, and in 29 crystals whose d ln m/d ln V was 1 or more, another meta-GGA found no magnetic order in half, and typically differed by a factor of two in the rest."}, "notes": ["The remaining notes are on the crystal's structure and ground state.", "r²SCAN can give a metal moments that are too large, or that the real one lacks, and can choose the wrong order."], "caution": "The crystal's structure or ground state is in some doubt; see the notes after the results.", "structure": {"cell": {"a": 4.338, "c": 2.789}, "sites": [["Ti", "1a", 0, 0, 0], ["V", "1b", "1/3", "2/3", 0.4065], ["Mo", "1c", "2/3", "1/3", 0.6826]], "relaxed_in": "r²SCAN", "starting_structure": "a calculated one from the Alexandria database"}, "values": {"log_moment_slope_with_log_volume": 9.34, "hydrostatic_bulk_modulus_GPa": 169}, "ground_state": {"method": "r²SCAN", "program": "dft", "energy_above_hull_meV_per_atom": 24, "magnetic_order": "ferromagnetic", "kind_of_order_is_decided_in_this_method": false}, "notes_on_the_results": {"notes": ["With 2% less and more volume (steps of 0.02 in ln V), and the shape and atoms relaxed, in the same magnetic order, the pressure changes by +3.55 and −3.23 GPa, which is a bulk modulus of 169 GPa. Each 1% of volume changes a by 0.33% and c by 0.34%.", "The integral of the spin density's size, which is 0.40 μB per atom, changes by −17.79% when squeezed and by +19.58% when stretched, so d ln m/d ln V is 9.34. The net moment changes by −0.030 and +0.024 μB per formula unit.", "The remaining notes are on the crystal's structure and ground state.", "The magnetic order is undecided, since the lowest states are too close to rank with confidence."]}, "run_times": {"this_property": ["r²SCAN relaxation in a fixed cell, 5 runs (3 atoms, 4,500 k-points, spin-polarised): from 15 s (1 step) to 33 s (4 steps) on 16 vCPUs (AMD EPYC), summing to 1.9 min."]}}